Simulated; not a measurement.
{"formula": "La4Se7S", "space_group": "P1", "property": "band gap under pressure", "method": {"name": "r²SCAN+rVV10, from cells of slightly less and more volume with the shape and atoms relaxed, at 0 K", "program": "dft", "known_error": "In our tests of r²SCAN on nine mostly stiff crystals without moments, the gap's dE/d ln V was on average 1.0 eV from the measured one and its dE/dP 7 meV per GPa, though a soft crystal's error per GPa can be many times that."}, "caution": "The crystal's structure or ground state is in some doubt; see the notes after the results.", "values": {"gap_slope_with_pressure_meV_per_GPa": -61.7, "gap_slope_with_log_volume_eV": 4.28, "least_direct_gap_slope_with_log_volume_eV": 3.39, "hydrostatic_bulk_modulus_GPa": 69.3}, "structure": {"cell": {"a": 4.236, "b": 8.482, "c": 8.53, "alpha": 89.85, "beta": 89.99, "gamma": 89.98}, "sites": [["La", "1a", 0, 0, 0], ["La", "1a", 0.0504, 0.5001, 0.9901], ["La", "1a", 0.4929, 0.2509, 0.5527], ["La", "1a", 0.5628, 0.7401, 0.5527], ["Se", "1a", 0.0188, 0.9987, 0.6403], ["Se", "1a", 0.1042, 0.7542, 0.2766], ["Se", "1a", 0.459, 0.9887, 0.2742], ["Se", "1a", 0.5191, 0.2483, 0.9088], ["Se", "1a", 0.5349, 0.7473, 0.9086], ["Se", "1a", 0.5988, 0.49, 0.2709], ["Se", "1a", 0.9531, 0.2584, 0.277], ["S", "1a", 0.0377, 0.499, 0.6393]], "relaxed_in": "r²SCAN+rVV10", "starting_structure": "a calculated one from the Materials Project"}, "ground_state": {"method": "r²SCAN+rVV10", "program": "dft", "energy_above_hull_meV_per_atom": 4, "band_gap_eV": 0.32, "magnetic_order": "none"}, "notes_on_the_results": {"notes": ["With 1% less and more volume (steps of 0.01 in ln V), and the shape and atoms relaxed, the pressure changes by +0.71 and −0.68 GPa, which is a bulk modulus of 69.3 GPa. Each 1% of volume changes a by 0.36%, b by 0.35% and c by 0.29%, and the angles too.", "The r²SCAN+rVV10 gap changes by −44 meV when squeezed and by +42 meV when stretched, so dE/d ln V is 4.28 eV and dE/dP is −61.7 meV per GPa.", "The least direct gap changes by −34 meV when squeezed and by +33 meV when stretched, so its dE/d ln V is 3.39 eV and its dE/dP is −48.9 meV per GPa.", "The remaining notes are on the crystal's structure and ground state.", "In r²SCAN+rVV10, a gap as narrow as this crystal's is often half the real one, or less."]}, "run_times": {"this_property": ["r²SCAN+rVV10 relaxation in a fixed cell, 9 runs (12 atoms, 126 k-points): from 21 s (1 step) to 88 s (6 steps) on 16 vCPUs (AMD EPYC), summing to 9.4 min.", "r²SCAN+rVV10 single point with band energies, 3 runs (12 atoms, 72 k-points, bands at 88 k-points): 21 to 27 s each on 16 vCPUs (AMD EPYC), summing to 70 s.", "Together these used 2.8 vCPU-hours."]}}